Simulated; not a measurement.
{"material": "amorphous C₆₉B₁₆Si₁₅ at 2.917 g/cm³", "nominal_atomic_percent": {"B": 16.0, "C": 69.0, "Si": 15.0}, "how_its_cells_were_made": "Learned potentials (NEPs) cooled 6 melts of about 100 atoms (starting temperature 4300 to 4600 K) at 9.3 to 620 K/ps, at the stated density. Of several coolings of each, the amorphous one of lowest energy was annealed by the learned potential PET-MAD. The amorphous ones were 5 from NEP89 and 1 from the NEP fitted to PBEsol. VASP, in r²SCAN+rVV10 without spin, then relaxed each glass's atoms at 0 K. Springs hindered gas molecules from forming while it was hot, and where there is Si they also hinder any O from bonding to C or H. The density is an input. So fast a quench leaves far more dangling bonds than a real film has, and the composition may really crystallise or unmix.", "cells": 4, "density": {"method": "It's an input.", "g_per_cm3": 2.92}, "pressure": {"method": "The static pressure at that density, in r²SCAN+rVV10 by our DFT code.", "known_error": "It was within 1.5 GPa of VASP's in 19 films. It depends on the quench, and isn't a prediction of a deposited film's stress.", "gpa": 5.9}, "thermal_conductivity": {"method": "Calculated by the harmonic theory of Allen and Feldman, in r²SCAN+rVV10 without spin, by our plane-wave PAW DFT code. That relaxed each cell's atoms again at its volume, to 0.003 eV/Å, and found its force constants by perturbation theory, at 500 eV and the k-point (¼, ¼, ¼). They were interpolated to 4×4×4 wavevectors, with the long-ranged forces of the Born charges. Those forces are left out in cells 1, 2 and 4, where the filled and empty levels at that k-point, which may be a defect's, lie within 0.5 eV, and the levels there are smeared by 0.05 eV. A mode's diffusivity sums its couplings to the others by the heat flux, and we gave that sum's delta function a Gaussian's standard deviation of 2.3 to 2.4 meV, which is four spacings of the lower half of the modes. The modes have Bose–Einstein statistics, and the structure is frozen at every temperature. Anharmonicity, the long free paths of sound waves, any electrons' heat and a film's interfaces are left out.", "known_error": "It failed its check, and can read far too low. For 17 films of silicon nitride, silicon and carbon at room temperature, it gave a median 0.7 of the measured value, and 0.4 to 1.0 for eight in ten. It told them apart no better than one constant does. Hydrogenated silicon came out at a third of the measured value, and a bulk diamond-like carbon at under a tenth. Three carbon films read 0.8 to 1.5 at room temperature, and 0.4 to 0.9 at 100 K.", "numerical_tests": "In tests on ten networks' cells, more k-points moved the value at 300 K by 1% or less, and the Born charges' forces by up to 3%. Twice the atoms raised silicon's by 11%. VASP's force constants, with our own sum, agreed within about 1% in one cell.", "cautions": ["Some of these results are doubtful; see the notes after them."], "at_300_k_w_per_m_k": 1.5, "its_standard_error_over_the_cells": 0.03, "by_cell_at_300_k_w_per_m_k": {"1": 1.51, "2": 1.46, "3": 1.57, "4": 1.48}, "thermal_diffusivity_at_300_k_mm2_per_s": 0.671, "by_temperature_w_per_m_k": {"100 K": 0.438, "150 K": 0.774, "200 K": 1.07, "250 K": 1.31, "300 K": 1.5, "400 K": 1.77, "500 K": 1.94, "600 K": 2.04}, "notes_on_the_results": {"cautions": ["In every cell, halving or doubling the Gaussian changes the value at 100 K by 23 to 29%."]}}, "minimum_thermal_conductivity": {"method": "Cahill and Pohl's formula, for comparison, with the speeds of sound from Voigt's averages of VASP's r²SCAN+rVV10 elastic constants. For those a learned potential proposed how the ions follow a strain.", "known_error": "For 17 films, the value at 300 K was a median 0.75 of the measured one, and 0.55 to 1.5 for eight in ten. It told them apart no better than one constant does.", "longitudinal_and_transverse_speeds_km_per_s": [12.5, 7.46], "at_300_k_w_per_m_k": 1.8, "at_high_temperature_w_per_m_k": 3.8}, "thermodynamics": {"method": "Our harmonic sums over the same r²SCAN+rVV10 modes of our DFT code, at constant volume.", "known_error": "They weren't checked against measurements. They leave out anharmonicity, expansion, the glass transition and the configurational entropy.", "heat_capacity_j_per_g_k": {"100 K": 0.123, "150 K": 0.277, "200 K": 0.448, "250 K": 0.615, "300 K": 0.769, "400 K": 1.02, "500 K": 1.2, "600 K": 1.33}, "vibrational_entropy_at_300_k_j_per_k_and_mole_of_atoms": 6.72, "zero_point_energy_mev_per_atom": 138.0}, "vibrations": {"method": "Our sums over the same harmonic r²SCAN+rVV10 modes and Allen–Feldman diffusivities of our DFT code, with the cells pooled. A participation ratio is 1 where all atoms share a mode's energy equally.", "known_error": "They weren't checked against measurements. In four cells of various glasses, VASP's wavenumbers agreed within about 5 cm⁻¹ (root mean square). So small a cell describes the lowest band poorly, and overstates a localised mode's participation ratio.", "columns": ["per cent of the modes", "their mean diffusivity in mm²/s", "per cent of the conductivity at 300 K", "their mean participation ratio at Γ", "per cent of the infrared intensity at Γ, by the Born charges of cell 3"], "by_wavenumber_per_cm": {"0 to 100": [0.3, 5.32, 4.8, null, 0.0], "100 to 200": [2.8, 1.69, 15.1, 0.16, 1.3], "200 to 300": [6.6, 0.96, 19.1, 0.32, 2.2], "300 to 400": [9.1, 0.749, 18.4, 0.37, 4.4], "400 to 500": [9.7, 0.652, 14.7, 0.43, 7.3], "500 to 600": [9.8, 0.557, 10.8, 0.45, 7.9], "600 to 700": [9.7, 0.476, 7.4, 0.46, 5.7], "700 to 800": [9.7, 0.395, 4.9, 0.41, 10.7], "800 to 900": [8.7, 0.285, 2.5, 0.35, 10.6], "900 to 1000": [8.7, 0.195, 1.3, 0.29, 9.2], "1000 to 1100": [8.2, 0.147, 0.7, 0.26, 10.6], "1100 to 1200": [6.9, 0.088, 0.3, 0.2, 10.1], "1200 to 1300": [4.6, 0.049, 0.1, 0.12, 7.3], "1300 to 1400": [3.1, 0.025, 0.0, 0.07, 7.4], "1400 to 1500": [1.6, 0.009, 0.0, 0.04, 2.1], "1500 to 1600": [0.5, 0.005, 0.0, 0.03, 3.1], "1600 to 1700": [0.2, 0.0, 0.0, 0.03, 0.0]}}, "notes_on_the_results": {"remarks": ["A later test found crystallites, stacked sheets or a large hole in 2 of the relaxed cells, which are left out."]}, "run_times": ["r²SCAN+rVV10 relaxation, perturbation theory and Allen–Feldman sums in our DFT code, 3 runs (100 atoms): 335 to 365 s each on 16 vCPUs (AMD EPYC).", "r²SCAN+rVV10 relaxation, perturbation theory with a field and Allen–Feldman sums in our DFT code (100 atoms): 435 s on 16 vCPUs (AMD EPYC)."]}